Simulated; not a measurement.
{"formula": "Ca7NbSi4O17F", "space_group": "Pc", "property": "point defect", "of": {"defect": "Ca vacancy", "site": ["Ca", "2a", 0, 0.1197, 0]}, "method": {"name": "HSE06 supercell at one k-point, with the atoms held where r²SCAN left them after a search in PBEsol, and corrected for its size", "program": "VASP 6.6.1, with our DFT code for the band gap and the permittivities, and pydefect 0.10.1 for the correction", "known_error": "This sort of defect wasn't checked systematically, but donors' levels deeper than 0.1 eV were 0.3 eV from measured ones on average, and anion vacancies' 0.5 eV; it binds localised holes less deeply than our study in r²SCAN, by up to 2 eV in the widest gaps."}, "notes": ["At a charge of 0 or above, the vacancy's holes can bond the anions around it in many ways. So further starting structures brought those anions together, or moved one towards the empty site. The most promising new structures, if any, were also relaxed in r²SCAN, and count where it finds them clearly lower. A still lower one isn't ruled out.", "Only the nearest neighbours are listed, so longer bonds may be left out.", "In such a compound of Nb, HSE06's gap may be too wide as well as too narrow, and the levels' depths err with it.", "The remaining notes are on the crystal's structure and ground state.", "In a wide-gap oxide of Ti, V, Nb, Ta, Mo or W, the gap in r²SCAN is typically 0 to 15% below the measured edge of absorption, by our tests."], "caution": "Some of these results are doubtful; see the notes after them.", "structure": {"cell": {"a": 7.382, "b": 10.436, "c": 10.824, "beta": 109.7}, "sites": [["Ca", "2a", 0, 0.1197, 0], ["Ca", "2a", 0.1358, 0.3345, 0.7345], ["Ca", "2a", 0.2054, 0.1479, 0.3773], ["Ca", "2a", 0.3299, 0.3643, 0.152], ["Ca", "2a", 0.5132, 0.1294, 0.9783], ["Ca", "2a", 0.647, 0.3466, 0.7478], ["Ca", "2a", 0.7135, 0.1677, 0.3908], ["Nb", "2a", 0.8258, 0.3603, 0.1271], ["Si", "2a", 0.0321, 0.4321, 0.4495], ["Si", "2a", 0.3347, 0.0535, 0.6924], ["Si", "2a", 0.4492, 0.4458, 0.4323], ["Si", "2a", 0.8959, 0.0581, 0.7018], ["O", "2a", 0.0158, 0.2805, 0.4687], ["O", "2a", 0.0565, 0.2629, 0.1862], ["O", "2a", 0.1131, 0.0306, 0.6942], ["O", "2a", 0.2602, 0.4733, 0.4776], ["O", "2a", 0.3155, 0.002, 0.5481], ["O", "2a", 0.3912, 0.2021, 0.727], ["O", "2a", 0.4181, 0.4694, 0.8011], ["O", "2a", 0.4561, 0.0348, 0.3138], ["O", "2a", 0.4541, 0.2974, 0.3941], ["O", "2a", 0.6244, 0.4877, 0.5627], ["O", "2a", 0.6418, 0.271, 0.1788], ["O", "2a", 0.7518, 0.2797, 0.9635], ["O", "2a", 0.7622, 0.0058, 0.5608], ["O", "2a", 0.8745, 0.2091, 0.7253], ["O", "2a", 0.9067, 0.4871, 0.3052], ["O", "2a", 0.9031, 0.0236, 0.3302], ["O", "2a", 1.0053, 0.4953, 0.0756], ["F", "2a", 0.233, 0.2528, 0.9564]], "relaxed_in": "r²SCAN", "starting_structure": "a measured one from the Crystallography Open Database"}, "values": {"host_band_gap_eV": 5.59, "stable_charges": null, "transition_levels": [{"charges": "+1/0", "above_valence_band_eV": null, "below_conduction_band_eV": null}, {"charges": "0/-2", "above_valence_band_eV": null, "below_conduction_band_eV": null}]}, "ground_state": {"method": "r²SCAN", "program": "our DFT code", "energy_above_hull_meV_per_atom": 0, "magnetic_order": "none"}, "notes_on_the_results": {"notes": ["Charges from +4 to −2 were calculated, in a supercell of 120 atoms whose images lie 10.9 Å apart. There, at one mean-value k-point, away from Γ, VASP relaxed 53 defect structures with PBEsol, and then, with r²SCAN, the best at each charge that the defect held. A relaxation stops, often at its first step in the second functional, once it is predicted to gain under 4 meV more in the first or 8 meV in the second, and that gain is counted. One that runs out of steps may have up to 50 meV left. The size correction (after Kumagai and Oba) uses a static permittivity of 9.5 to 13.3 by axis. Of three sites it is on the one that is lowest at a charge of −2, by 0.54 and 0.99 eV in PBEsol. Its other charges were started only there, and on another site its levels may differ. Of the seven sites that Ca has, only three were calculated.", "VASP then ran HSE06 on four of the defect's structures and on the perfect cell, with the atoms held. Those are the states that were stable in r²SCAN or might become so, and the hybrid hasn't tested any other charge. The valence-band top is the perfect cell's highest level, moved by r²SCAN's step from its k-point to the true top, and the gap of 5.6 eV is HSE06's by our DFT code.", "The study in r²SCAN has these doubts. The closed shell at a charge of 0 came out unstable beside a stable open one, from whose structure it wasn't started. So a lower form or spin of it may have been missed, and its energy and levels aren't settled. By this method a hole also traps itself in the perfect crystal, by 1.06 eV, so no more than the rest of its depth binds it to the defect. The hybrid ran only on its structures, so a level beside a charge of 0 isn't settled here either.", "As the Fermi level rises through the gap, the defect's charge seems to go from +1 to 0, then −2. (+1/0) isn't settled, and came out 0.92 eV above the valence-band top and 4.67 eV below the conduction-band bottom. (0/−2) isn't settled, and came out 1.49 eV above the valence-band top and 4.10 eV below the conduction-band bottom. It takes more than one electron at once (negative U), and there the charge −1 lies 0.21 eV higher.", "Counting from the valence-band top, the study from r²SCAN's energies, in the same gap, has (+1/−1) unsettled at 0.86 eV; (−1/−2) at 2.17 eV. That study's energy at a charge of −1 isn't plain r²SCAN's, whose self-interaction tends to spread a carrier. The trapped hole's energy is taken from its orbital, as calculated in the same structure without that carrier. Not all of that study's levels are settled.", "At a charge of −2, its 6 nearest O (at first 2.29 to 2.55 Å away) move by up to 0.5 Å outwards, and its nearest F (at first 2.38 Å away) moves about 0.25 Å outwards. At a charge of 0, one O atom nearby moves 1.2 Å, and then has 1 O at 1.47 Å, while one other O atom moves 1.2 Å towards the site. At a charge of +1, with one unpaired electron and 87% of the atoms' spin on two O, one O atom nearby moves 1.4 Å, and then has 1 O at 1.37 Å, while one other O atom moves 1.2 Å towards the site.", "At a charge of +1, HSE06 leaves a force of 2.2 eV/Å, net of any in the perfect cell, on an atom, so that state might gain up to some tenths of an eV by relaxing. With self-interaction taken out, the study in r²SCAN traps a hole 2.17 eV from the valence-band top, at a charge of −1. Methods can differ by half an eV or more on such a carrier, even on one structure."]}, "run_times": {"this_property": ["Our DFT code, r²SCAN single point (60 atoms, 20 k-points): 20 s on 16 vCPUs (AMD EPYC).", "Our DFT code, HSE06 single point with band energies (60 atoms, 6 k-points, bands at 3 k-points): 11 min on 16 vCPUs (AMD EPYC).", "Our DFT code, r²SCAN single point with band energies (60 atoms, 36 k-points, bands at 4 k-points): 36 s on 16 vCPUs (AMD EPYC).", "Our DFT code, r²SCAN DFPT Γ-point phonons, permittivity and Born charges with their ground state (60 atoms, 20 k-points, further k-points of its own for the field's response): 9.6 min on 16 vCPUs (AMD EPYC).", "pydefect, finite-size charge corrections, 55 runs: 2 to 5 s each on 4 vCPUs, summing to 2.3 min.", "Its runs, timed or not, include those on the perfect crystal, and the semilocal search for the defect's structures."]}}